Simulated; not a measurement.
{"material": "amorphous HfO₂", "defect": "interstitial C", "method": "These results are calculated by density functional theory, in the hybrid HSE06 unless a key names another functional. The film is modelled by 6 periodic cells, with no surface, which were chosen from 12 for a low energy and a wide gap. First the learned potential PET-MAD-S 1.6 quenched them from the melt at about 70 K/ps, with springs to keep hot anions from pairing. r²SCAN then aged each by keeping whichever of over 100 local disturbances lowered it, and r²SCAN+rVV10 relaxed it to zero stress. Plain r²SCAN then relaxed its atoms once more. Each site is a random hollow of a cell. The film only relaxes about the defect, and isn't melted or annealed with it, so an impurity that was there during growth may be bonded otherwise. The search can move the defect by a bond or more, and to another place at each charge. Our plane-wave PAW DFT code relaxed each charge at fixed volume and spin, first in r²SCAN (500 eV) from distorted starts and from the neighbouring charges' structures, and then in HSE06 (450 eV) from the best of those, at Γ. Spin–orbit coupling and zero-point motion are left out. Charged cells have Kumagai and Oba's correction, and vertical levels that of Gake et al., both in our own code, with the film's dielectric constants from perturbation theory in r²SCAN, at Γ in one to three of its cells.", "known_error": "In our tests, mostly on vacancies, H and main-group guests in oxides and nitrides, a site's thermodynamic level in HSE06 moved by 0.05 eV in VASP at the same structures (root mean square), by 0.2 in a cell four times as large, and by 0.2 with 60% more starts, which moved a mean of six sites by 0.1. Most hardly moved, and a few by 1 eV or more. Those starts moved HSE06's vertical levels by 0.4 eV, and formation energies in both HSE06 and r²SCAN by 0.2, apart from two sites in Si₃N₄. Where we compared them, HSE06's gaps of such cells lay from about 1.5 eV under measured ones (SiO₂ and AlN) to about 1 over (Nb₂O₅), so whether a level near an edge is in a real film's gap isn't settled.", "check_against_measurements": "In HSE06, eleven vertical levels in amorphous oxides were 0.9 eV from measured absorption, photoemission and detrapping energies (root mean square), which misses our bar of 0.6, though an absorption also has the attraction that these leave out. The error in a change was 1.2 eV, against 2.1 for predicting none. HSE06's thermodynamic levels in two silicate glasses failed against redox potentials in melts: under 80% of pairs were in order, and changes were worse than predicting none. A melt compensates each charge and these cells don't, and the errors follow the defect's charge, by about 1 eV for each unit.", "definitions": "A level is the Fermi level at which two relaxed charges are equal in energy, whatever barrier lies between them. A vertical level keeps the atoms of its first charge, and has no attraction between electron and hole. Each method's edges are its own highest filled and lowest empty levels of the same cell with nothing added. They can be tail states, and they and the film's own traps can lie on the miscoordinated atoms that a fast quench leaves. U is the level at which a charge gains an electron less that at which it loses one. It is given only at sites where every carrier is on or beside the defect, and the spin on the C changes in both steps with no bond between anions made or broken, so its mean needn't be the difference of the mean levels. A carrier counts as spread if under about half of it lies in a sphere of 15 atoms' volume. So small a cell can't hold a shallow, hydrogen-like state. A state with no unpaired electron is spin-restricted. Each method has its own state of each charge, which is the lowest that it found, except that one with a spread carrier has to be 0.7 eV lower to count, and one with a carrier trapped elsewhere 0.5 eV. Charges that weren't tried can be lower, as the film itself can trap further carriers. A bond is any contact within 0.45 Å of the covalent radii's sum that no third atom bridges at over 80°. Formation energies have the Fermi level at the method's own valence edge, and exchange atoms with graphite. They leave out what the glass itself gained, where undoing the defect shows a gain. If the C held all the change, its formal valence would be the charge. An atom's spin or share is that in its Voronoi cell.", "charges_tried": ["+4", "+3", "+2", "+1", "0", "−1", "−2", "−3", "−4"], "site": "6 of 6", "place_angstrom": [2.91, 2.57, 0.73], "the_host_cells_atoms_by_number_of_bonds_in_r2scan": {"Hf": {"5": 1, "6": 12, "7": 19, "8": 4}, "O": {"2": 3, "3": 42, "4": 25, "5": 2}}, "structure_before_relaxing_made_from_the_r2scan_host": {"lattice_angstrom": [[11.318, 0.218, -0.187], [0.216, 10.967, -0.018], [-0.187, -0.018, 10.689]], "positions_angstrom": {"Hf1": [10.1, 7.27, 6.88], "Hf2": [10.08, 7.34, -0.16], "Hf3": [4.22, 4.71, 1.27], "Hf4": [3.18, 8.56, 7.41], "Hf5": [4.3, 5.72, 5.97], "Hf6": [0.74, 1.91, 9.26], "Hf7": [3.31, 7.65, 10.53], "Hf8": [9.92, 6.94, 3.65], "Hf9": [4.31, 1.42, 3.61], "Hf10": [8.03, 4.73, 6.18], "Hf11": [7.99, 10.23, 10.1], "Hf12": [1.18, 5.61, 9.34], "Hf13": [7.8, 1.91, 4.42], "Hf14": [5.63, 3.45, 8.88], "Hf15": [8.94, 9.8, 5.06], "Hf16": [10.22, 3.78, 3.94], "Hf17": [-0.33, 9.79, 8.67], "Hf18": [8.78, 4.35, 9.51], "Hf19": [6.71, 10.39, 2.45], "Hf20": [6.57, 7.14, 8.35], "Hf21": [2.04, 3.28, 3.38], "Hf22": [1.45, 6.5, 2.17], "Hf23": [1.15, 5.49, 5.66], "Hf24": [7.9, 4.55, 2.11], "Hf25": [3.75, 8.6, 3.21], "Hf26": [6.62, 7.55, 4.53], "Hf27": [10.22, 2.08, 1.03], "Hf28": [1.9, 0.21, 1.03], "Hf29": [3.78, 1.9, 6.77], "Hf30": [4.54, -0.04, 9.56], "Hf31": [0.54, 1.5, 5.99], "Hf32": [6.94, 7.34, 1.05], "Hf33": [6.18, 10.42, 6.59], "Hf34": [1.08, 9.06, 5.13], "Hf35": [10.05, 9.96, 1.89], "Hf36": [8.76, 1.84, 7.6], "O37": [9.69, 5.17, 2.56], "O38": [3.11, 9.21, 5.15], "O39": [9.78, 5.43, 5.28], "O40": [1.72, 8.12, 3.36], "O41": [7.88, 0.41, 6.14], "O42": [3.01, 9.28, 1.21], "O43": [3.91, 9.16, 9.28], "O44": [-0.02, 0.03, 1.91], "O45": [1.46, 3.71, 9.03], "O46": [4.67, 6.93, 7.61], "O47": [5.22, 1.12, 5.49], "O48": [6.82, 5.11, 8.75], "O49": [8.09, 9.11, 1.48], "O50": [5.84, 8.35, 2.53], "O51": [0.67, 3.43, 5.29], "O52": [7.43, 2.56, 8.99], "O53": [6.85, 9.63, 4.55], "O54": [2.89, 4.73, 4.82], "O55": [10.83, 1.2, 7.48], "O56": [6.56, 8.44, 6.69], "O57": [8.64, 3.49, 0.59], "O58": [6.64, 10.46, 8.54], "O59": [4.18, 3.32, 2.84], "O60": [8.41, 6.46, 7.53], "O61": [6.31, 1.42, 3.07], "O62": [10.65, 7.96, 8.67], "O63": [4.65, 7.15, 4.48], "O64": [10.56, 7.67, 1.81], "O65": [8.84, 0.55, 0.82], "O66": [4.28, 10.51, 7.26], "O67": [7.81, 4.04, 4.18], "O68": [8.43, 6.07, 0.42], "O69": [6.09, 5.48, 1.71], "O70": [6.28, 10.68, 0.41], "O71": [13.85, 1.58, 2.38], "O72": [8.97, 2.56, 2.78], "O73": [8.68, 7.77, 5.19], "O74": [9.27, 3.87, 7.57], "O75": [4.69, 10.48, 3.01], "O76": [0.48, 5.53, 3.71], "O77": [0.31, 5.68, 7.47], "O78": [3.1, 5.57, 10.33], "O79": [8.67, 10.98, 3.39], "O80": [-0.68, 5.29, -0.74], "O81": [1.95, 1.55, 7.47], "O82": [4.43, 3.86, 7.11], "O83": [10.03, 2.55, 9.59], "O84": [2.17, 4.61, 1.87], "O85": [4.95, 3.51, 10.67], "O86": [4.87, 1.65, 8.45], "O87": [10.4, 9.15, 3.78], "O88": [9.76, 2.22, 5.3], "O89": [2.78, 1.97, 4.98], "O90": [3.51, 6.84, 1.9], "O91": [2.57, 6.8, 6.28], "O92": [0.65, 10.94, 4.84], "O93": [10.21, 9.42, -0.15], "O94": [1.0, 6.91, 0.3], "O95": [5.38, 7.29, 10.3], "O96": [8.98, 0.03, 8.69], "O97": [7.32, 2.83, 6.29], "O98": [11.37, 7.46, 5.24], "O99": [12.01, 2.19, 11.05], "O100": [2.2, 7.41, 8.86], "O101": [10.13, 9.39, 6.61], "O102": [0.15, 2.76, 2.81], "O103": [7.8, 8.15, 9.74], "O104": [3.03, 0.9, 10.38], "O105": [7.86, 6.76, 3.06], "O106": [1.33, 9.34, 7.2], "O107": [0.72, -0.22, 9.83], "O108": [6.39, 5.84, 5.77], "C109": [2.91, 2.57, 0.73]}}, "gap_in_hse06_ev": 5.61, "gap_in_r2scan_ev": 4.49, "levels": [{"charges": "+4/+3", "above_valence_edge_in_hse06_ev": 3.83, "below_conduction_edge_in_hse06_ev": 1.78, "above_valence_edge_in_r2scan_ev": 3.01}, {"charges": "+3/+2", "above_valence_edge_in_hse06_ev": 1.97, "below_conduction_edge_in_hse06_ev": 3.64, "above_valence_edge_in_r2scan_ev": 1.09}, {"charges": "+2/+1", "above_valence_edge_in_hse06_ev": 4.02, "below_conduction_edge_in_hse06_ev": 1.59, "above_valence_edge_in_r2scan_ev": 3.25}, {"charges": "+1/0", "above_valence_edge_in_hse06_ev": 3.85, "below_conduction_edge_in_hse06_ev": 1.76, "above_valence_edge_in_r2scan_ev": 2.97, "notes_on_hse06": ["Here neither charge is the lowest anywhere in the gap."]}, {"charges": "0/−1", "above_valence_edge_in_hse06_ev": 4.01, "below_conduction_edge_in_hse06_ev": 1.6, "above_valence_edge_in_r2scan_ev": 3.13, "notes_on_hse06": ["Here neither charge is the lowest anywhere in the gap."]}, {"charges": "−1/−2", "above_valence_edge_in_hse06_ev": 3.69, "below_conduction_edge_in_hse06_ev": 1.92, "above_valence_edge_in_r2scan_ev": 2.86, "notes_on_hse06": ["Here neither charge is the lowest anywhere in the gap."]}, {"charges": "−2/−3", "above_valence_edge_in_hse06_ev": 3.29, "below_conduction_edge_in_hse06_ev": 2.32, "above_valence_edge_in_r2scan_ev": 2.36, "notes_on_hse06": ["Here neither charge is the lowest anywhere in the gap."]}, {"charges": "−3/−4", "above_valence_edge_in_hse06_ev": 3.35, "below_conduction_edge_in_hse06_ev": 2.26, "above_valence_edge_in_r2scan_ev": 2.58}, {"charges": "+4/+2", "above_valence_edge_in_hse06_ev": 2.9, "below_conduction_edge_in_hse06_ev": 2.71, "above_valence_edge_in_r2scan_ev": 2.05}, {"charges": "+2/0", "above_valence_edge_in_hse06_ev": 3.94, "below_conduction_edge_in_hse06_ev": 1.67, "above_valence_edge_in_r2scan_ev": 3.11}, {"charges": "0/−2", "above_valence_edge_in_hse06_ev": 3.85, "below_conduction_edge_in_hse06_ev": 1.76, "above_valence_edge_in_r2scan_ev": 3.0, "notes_on_hse06": ["Here neither charge is the lowest anywhere in the gap."]}, {"charges": "−1/−3", "above_valence_edge_in_hse06_ev": 3.49, "below_conduction_edge_in_hse06_ev": 2.12, "above_valence_edge_in_r2scan_ev": 2.61, "notes_on_hse06": ["Here neither charge is the lowest anywhere in the gap."]}, {"charges": "+2/−4", "above_valence_edge_in_hse06_ev": 3.7, "below_conduction_edge_in_hse06_ev": 1.91, "above_valence_edge_in_r2scan_ev": 2.86}], "vertical_levels": [{"from_charge": "+3", "to_charge": "+4", "above_valence_edge_in_hse06_ev": 0.46, "below_conduction_edge_in_hse06_ev": 5.15}, {"from_charge": "+3", "to_charge": "+2", "above_valence_edge_in_hse06_ev": 4.46, "below_conduction_edge_in_hse06_ev": 1.15}, {"from_charge": "+2", "to_charge": "+3", "above_valence_edge_in_hse06_ev": -0.02, "below_conduction_edge_in_hse06_ev": 5.63, "notes_on_hse06": ["Here it lies within the valence band."]}, {"from_charge": "+1", "to_charge": "+2", "above_valence_edge_in_hse06_ev": 2.14, "below_conduction_edge_in_hse06_ev": 3.47}, {"from_charge": "+1", "to_charge": "0", "above_valence_edge_in_hse06_ev": 4.92, "below_conduction_edge_in_hse06_ev": 0.69}, {"from_charge": "0", "to_charge": "+1", "above_valence_edge_in_hse06_ev": 1.69, "below_conduction_edge_in_hse06_ev": 3.92}, {"from_charge": "0", "to_charge": "−1", "above_valence_edge_in_hse06_ev": 5.3, "below_conduction_edge_in_hse06_ev": 0.31}, {"from_charge": "−1", "to_charge": "0", "above_valence_edge_in_hse06_ev": 2.55, "below_conduction_edge_in_hse06_ev": 3.06}, {"from_charge": "−1", "to_charge": "−2", "above_valence_edge_in_hse06_ev": 5.7, "below_conduction_edge_in_hse06_ev": -0.09, "notes_on_hse06": ["Here it lies within the conduction band."]}, {"from_charge": "−2", "to_charge": "−1", "above_valence_edge_in_hse06_ev": 1.94, "below_conduction_edge_in_hse06_ev": 3.67}, {"from_charge": "−3", "to_charge": "−2", "above_valence_edge_in_hse06_ev": 1.86, "below_conduction_edge_in_hse06_ev": 3.75}, {"from_charge": "−3", "to_charge": "−4", "above_valence_edge_in_hse06_ev": 4.73, "below_conduction_edge_in_hse06_ev": 0.88}, {"from_charge": "−4", "to_charge": "−3", "above_valence_edge_in_hse06_ev": 2.4, "below_conduction_edge_in_hse06_ev": 3.21}], "u_by_charge_in_hse06_ev": {"+3": -1.85, "+2": 2.05, "+1": -0.17, "0": 0.16, "−1": -0.32, "−2": -0.41, "−3": 0.07}, "states_in_hse06": [{"charge": "+4", "unpaired_electrons": 0, "lowest_of_the_charges_tried_at_fermi_levels": "below 2.90 eV", "formation_energy_in_r2scan_ev": -5.8, "correction_included_in_hse06_ev": 1.84, "bonds_of_the_added_C": "O at 1.25, O at 1.28, O at 1.30 Å", "unpaired_electrons_tried_in_either_method": [0], "starts": {"HSE06": 1, "r²SCAN": 12}, "largest_force_ev_per_angstrom": 0.014, "relaxed_positions_of_atoms_that_moved_over_0.15_angstrom": {"Hf3": [4.07, 4.85, 1.44], "Hf5": [4.36, 5.77, 6.11], "Hf6": [0.75, 2.1, 9.06], "Hf21": [1.92, 3.13, 3.3], "Hf27": [9.94, 2.12, 1.05], "Hf28": [1.86, 0.03, 1.04], "Hf29": [3.64, 2.41, 6.62], "Hf30": [4.68, -0.16, 9.32], "Hf36": [8.68, 1.78, 7.49], "O43": [3.58, 9.33, 9.42], "O44": [-0.05, 0.16, 1.72], "O45": [1.53, 3.84, 8.66], "O47": [5.0, 1.23, 5.59], "O48": [6.78, 5.07, 8.98], "O51": [0.65, 3.36, 5.11], "O52": [7.36, 2.4, 8.93], "O54": [2.98, 4.32, 5.55], "O56": [6.72, 8.46, 6.71], "O57": [8.44, 3.53, 0.5], "O58": [6.72, 10.59, 8.44], "O59": [4.04, 3.28, 2.9], "O60": [8.49, 6.32, 7.65], "O66": [4.44, 10.18, 7.32], "O69": [6.06, 5.4, 1.52], "O70": [6.34, 10.53, 0.3], "O71": [13.76, 1.51, 2.29], "O72": [8.86, 2.64, 2.72], "O82": [4.78, 4.03, 7.31], "O83": [10.38, 2.79, 9.93], "O84": [2.11, 4.68, 2.0], "O85": [4.32, 3.03, 10.76], "O86": [4.54, 1.71, 8.42], "O89": [2.6, 1.81, 4.89], "O94": [1.16, 6.99, 0.29], "O95": [5.36, 7.43, 10.26], "O99": [13.46, 2.7, 10.6], "O102": [0.07, 2.74, 2.57], "O104": [3.61, 0.91, 10.84], "O107": [0.86, 0.12, 9.84], "O108": [6.47, 5.9, 5.92], "C109": [3.54, 2.18, 0.08]}}, {"charge": "+3", "unpaired_electrons": 1, "carriers": "on or beside the defect", "formation_energy_in_r2scan_ev": -2.79, "correction_included_in_hse06_ev": 0.98, "bonds_of_the_added_C": "O at 1.33, O at 1.37, O at 1.39 Å", "atoms_with_most_spin": [{"atom": "C109", "spin": 0.6}, {"atom": "O99", "spin": 0.11, "from_the_added_atom_angstrom": 1.3, "bonds": "C at 1.33, Hf at 2.06, Hf at 2.40 Å"}], "other_minima": [{"uncorrected_energy_over_this_in_hse06_ev": 0.37, "unpaired_electrons": 1}], "unpaired_electrons_tried_in_either_method": [1], "starts": {"HSE06": 2, "r²SCAN": 20}, "largest_force_ev_per_angstrom": 0.014, "relaxed_positions_of_atoms_that_moved_over_0.15_angstrom": {"Hf6": [0.74, 2.03, 9.05], "Hf21": [1.96, 3.43, 3.47], "Hf23": [1.14, 5.4, 5.82], "Hf27": [10.04, 2.13, 1.08], "Hf28": [1.74, -0.16, 0.87], "Hf29": [3.61, 2.41, 6.62], "Hf30": [4.58, -0.05, 9.41], "Hf31": [0.51, 1.39, 5.86], "O42": [2.86, 9.14, 1.28], "O43": [3.62, 9.31, 9.45], "O44": [-0.02, 0.11, 1.77], "O45": [1.52, 3.77, 8.7], "O47": [4.96, 1.25, 5.58], "O54": [2.94, 4.32, 5.4], "O56": [6.7, 8.5, 6.74], "O58": [6.63, 10.64, 8.5], "O59": [4.08, 3.36, 3.01], "O66": [4.37, 10.23, 7.36], "O71": [13.94, 1.7, 1.95], "O76": [0.76, 5.33, 3.78], "O82": [4.65, 4.07, 7.29], "O83": [10.3, 2.67, 9.83], "O86": [4.52, 1.74, 8.38], "O89": [2.55, 1.8, 4.77], "O92": [0.58, 10.81, 4.72], "O99": [12.84, 2.35, 10.77], "O104": [3.35, 0.87, 10.87], "O107": [0.8, -0.1, 9.73], "C109": [2.89, 1.91, 0.83]}}, {"charge": "+2", "unpaired_electrons": 0, "carriers": "on or beside the defect", "lowest_of_the_charges_tried_at_fermi_levels": "above 2.90 eV and below 3.70 eV", "formation_energy_in_r2scan_ev": -1.7, "correction_included_in_hse06_ev": 0.44, "bonds_of_the_added_C": "O at 1.23, O at 1.35, Hf at 2.48 Å", "unpaired_electrons_tried_in_either_method": [0, 2], "starts": {"HSE06": 1, "r²SCAN": 26}, "largest_force_ev_per_angstrom": 0.033, "relaxed_positions_of_atoms_that_moved_over_0.15_angstrom": {"Hf3": [4.12, 4.87, 1.38], "Hf5": [4.36, 5.81, 6.08], "Hf6": [1.01, 1.85, 9.11], "Hf9": [4.27, 1.46, 3.39], "Hf14": [5.82, 3.24, 8.79], "Hf21": [1.88, 3.23, 3.24], "Hf27": [9.96, 2.07, 1.06], "Hf28": [1.87, 0.03, 0.95], "Hf29": [3.72, 2.47, 6.42], "Hf30": [4.51, 0.1, 9.39], "Hf36": [8.82, 1.77, 7.47], "O43": [3.68, 9.31, 9.4], "O44": [-0.08, 0.15, 1.75], "O45": [1.55, 3.69, 9.26], "O46": [4.71, 7.08, 7.61], "O47": [5.07, 1.3, 5.39], "O51": [0.64, 3.35, 5.11], "O52": [7.62, 2.42, 8.98], "O54": [2.97, 4.36, 5.47], "O56": [6.7, 8.56, 6.76], "O58": [6.61, 10.72, 8.49], "O59": [4.02, 3.5, 2.96], "O60": [8.52, 6.38, 7.6], "O65": [8.67, 0.52, 0.83], "O66": [4.33, 10.3, 7.3], "O70": [6.24, 10.38, 0.3], "O71": [13.73, 1.7, 2.05], "O81": [1.99, 1.83, 7.28], "O82": [4.8, 4.09, 7.2], "O83": [10.46, 2.65, 9.95], "O86": [4.67, 1.73, 8.07], "O89": [2.64, 1.84, 4.72], "O99": [14.0, 1.23, 9.92], "O102": [0.02, 2.76, 2.6], "O104": [4.66, 1.58, 11.93], "O107": [0.53, -0.09, 9.94], "O108": [6.49, 5.97, 5.93], "C109": [5.15, 2.08, 0.15]}}, {"charge": "+1", "unpaired_electrons": 1, "carriers": "on or beside the defect", "formation_energy_in_r2scan_ev": 1.55, "correction_included_in_hse06_ev": 0.17, "bonds_of_the_added_C": "O at 1.30, O at 1.39, Hf at 2.24, Hf at 2.35 Å", "atoms_with_most_spin": [{"atom": "C109", "spin": 0.49}, {"atom": "O99", "spin": 0.12, "from_the_added_atom_angstrom": 1.3, "bonds": "C at 1.30, Hf at 2.21, Hf at 2.34 Å"}, {"atom": "Hf28", "spin": 0.1, "from_the_added_atom_angstrom": 2.3, "bonds": "O at 1.98, O at 2.01, O at 2.06, O at 2.08, O at 2.18, C at 2.35 Å"}], "other_minima": [{"uncorrected_energy_over_this_in_hse06_ev": 0.31, "unpaired_electrons": 1}], "unpaired_electrons_tried_in_either_method": [1], "starts": {"HSE06": 2, "r²SCAN": 34}, "largest_force_ev_per_angstrom": 0.023, "relaxed_positions_of_atoms_that_moved_over_0.15_angstrom": {"Hf3": [4.14, 4.54, 1.3], "Hf5": [4.35, 5.78, 6.13], "Hf6": [0.78, 1.99, 9.14], "Hf9": [4.23, 1.25, 3.72], "Hf14": [5.75, 3.32, 8.97], "Hf21": [1.97, 2.94, 3.1], "Hf27": [9.91, 2.05, 1.03], "Hf28": [1.79, -0.07, 1.01], "Hf29": [3.65, 2.47, 6.64], "O43": [3.65, 9.27, 9.41], "O44": [-0.14, 0.11, 1.72], "O47": [5.01, 1.22, 5.64], "O51": [0.69, 3.38, 4.96], "O52": [7.54, 2.43, 8.97], "O54": [2.95, 4.34, 5.69], "O57": [8.48, 3.51, 0.53], "O58": [6.63, 10.66, 8.49], "O59": [4.14, 3.1, 2.98], "O61": [6.26, 1.31, 3.19], "O65": [8.64, 0.49, 0.85], "O66": [4.37, 10.23, 7.34], "O71": [13.73, 1.22, 2.41], "O78": [3.01, 5.51, 10.47], "O81": [1.93, 1.73, 7.38], "O82": [4.77, 4.08, 7.33], "O83": [10.32, 2.66, 9.89], "O84": [2.35, 4.79, 2.46], "O85": [5.09, 3.46, 10.75], "O86": [4.55, 1.74, 8.4], "O89": [2.6, 1.84, 4.91], "O99": [13.79, 3.17, 11.37], "O102": [0.04, 2.76, 2.45], "O104": [3.3, 0.94, 10.79], "O108": [6.47, 5.9, 5.91], "C109": [2.52, 1.95, 0.06]}}, {"charge": "0", "unpaired_electrons": 0, "carriers": "on or beside the defect", "formation_energy_in_r2scan_ev": 4.53, "bonds_of_the_added_C": "O at 1.29, Hf at 2.22, Hf at 2.33 Å", "other_minima": [{"uncorrected_energy_over_this_in_hse06_ev": 0.17, "unpaired_electrons": 0}, {"uncorrected_energy_over_this_in_hse06_ev": 0.58, "unpaired_electrons": 2}], "unpaired_electrons_tried_in_either_method": [0, 2], "starts": {"HSE06": 3, "r²SCAN": 37}, "largest_force_ev_per_angstrom": 0.038, "relaxed_positions_of_atoms_that_moved_over_0.15_angstrom": {"Hf28": [1.73, 0.18, 1.14], "Hf30": [4.71, -0.05, 9.43], "O58": [6.68, 10.22, 8.52], "O81": [1.87, 1.67, 7.36], "O85": [4.8, 3.47, 10.48], "O86": [5.31, 1.52, 8.15], "O104": [3.4, 0.82, 10.84], "C109": [3.11, 1.25, -0.98]}}, {"charge": "−1", "unpaired_electrons": 1, "carriers": "on or beside the defect", "formation_energy_in_r2scan_ev": 7.66, "correction_included_in_hse06_ev": 0.01, "bonds_of_the_added_C": "O at 1.40, Hf at 2.17, Hf at 2.30, Hf at 2.32 Å", "atoms_with_most_spin": [{"atom": "C109", "spin": 0.64}, {"atom": "O104", "spin": 0.16, "from_the_added_atom_angstrom": 1.4, "bonds": "C at 1.40, Hf at 2.08, Hf at 2.13 Å"}], "unpaired_electrons_tried_in_either_method": [1, 3], "starts": {"HSE06": 1, "r²SCAN": 36}, "largest_force_ev_per_angstrom": 0.043, "relaxed_positions_of_atoms_that_moved_over_0.15_angstrom": {"O58": [6.67, 10.22, 8.54], "O85": [4.9, 3.55, 10.53], "O86": [5.27, 1.52, 8.21], "O104": [3.66, 0.9, 11.05], "C109": [3.1, 1.19, -0.79]}}, {"charge": "−2", "unpaired_electrons": 0, "carriers": "on or beside the defect", "formation_energy_in_r2scan_ev": 10.52, "correction_included_in_hse06_ev": 0.03, "bonds_of_the_added_C": "O at 1.57, Hf at 2.21, Hf at 2.21, Hf at 2.22 Å", "unpaired_electrons_tried_in_either_method": [0, 2], "starts": {"HSE06": 1, "r²SCAN": 31}, "largest_force_ev_per_angstrom": 0.038, "relaxed_positions_of_atoms_that_moved_over_0.15_angstrom": {"Hf2": [10.41, 7.32, -0.14], "Hf6": [0.9, 1.78, 9.26], "Hf8": [9.76, 6.87, 3.62], "Hf10": [7.88, 4.7, 6.33], "Hf11": [7.91, 10.38, 10.07], "Hf12": [1.3, 5.49, 9.31], "Hf13": [7.8, 1.85, 4.58], "Hf14": [5.82, 3.58, 9.11], "Hf18": [8.86, 4.47, 9.57], "Hf22": [1.48, 6.35, 2.37], "Hf24": [7.64, 3.89, 2.11], "Hf29": [3.72, 2.59, 6.81], "Hf30": [4.46, 0.07, 9.45], "Hf32": [7.02, 7.42, 0.94], "Hf33": [6.15, 10.58, 6.6], "Hf36": [8.92, 1.91, 7.72], "O37": [9.14, 5.13, 2.69], "O38": [3.11, 9.37, 5.06], "O39": [9.59, 5.4, 5.33], "O43": [3.84, 9.2, 9.43], "O45": [1.56, 3.6, 9.12], "O47": [5.13, 1.35, 5.64], "O48": [5.11, 4.11, 7.15], "O49": [8.01, 9.26, 1.35], "O50": [5.76, 8.46, 2.37], "O52": [7.53, 2.62, 9.14], "O54": [2.62, 5.21, 4.09], "O56": [6.64, 8.62, 6.75], "O57": [9.02, 3.61, 0.68], "O58": [6.61, 10.93, 8.51], "O60": [8.46, 6.6, 7.56], "O66": [4.33, 10.38, 7.37], "O67": [7.53, 3.88, 4.29], "O68": [8.6, 6.36, 0.05], "O69": [6.21, 5.41, 1.5], "O70": [6.19, 10.89, 0.37], "O72": [8.92, 2.43, 2.86], "O76": [0.16, 5.37, 3.63], "O78": [3.23, 5.42, 10.28], "O80": [-0.49, 5.24, -0.73], "O82": [2.8, 4.44, 6.57], "O84": [2.05, 4.48, 1.66], "O85": [6.99, 5.13, 8.58], "O86": [4.58, 2.01, 8.6], "O89": [2.77, 2.16, 4.97], "O91": [2.55, 7.02, 6.15], "O94": [1.21, 6.83, 0.38], "O97": [7.46, 2.73, 6.47], "O103": [7.36, 8.47, 9.63], "O104": [2.88, 0.91, 10.31], "O105": [7.8, 7.17, 2.97], "O108": [6.42, 6.03, 5.8], "C109": [6.1, 4.16, 0.55]}}, {"charge": "−3", "unpaired_electrons": 1, "carriers": "on or beside the defect", "formation_energy_in_r2scan_ev": 12.89, "correction_included_in_hse06_ev": 0.24, "bonds_of_the_added_C": "Hf at 2.15, Hf at 2.16, Hf at 2.29 Å", "atoms_with_most_spin": [{"atom": "C109", "spin": 0.75}], "unpaired_electrons_tried_in_either_method": [1], "starts": {"HSE06": 1, "r²SCAN": 30}, "largest_force_ev_per_angstrom": 0.021, "relaxed_positions_of_atoms_that_moved_over_0.15_angstrom": {"Hf2": [10.38, 7.33, -0.12], "Hf3": [4.32, 4.75, 1.4], "Hf6": [0.87, 1.79, 9.24], "Hf10": [7.9, 4.66, 6.19], "Hf11": [7.89, 10.36, 10.04], "Hf12": [1.32, 5.49, 9.36], "Hf14": [5.84, 3.39, 9.06], "Hf16": [10.09, 3.86, 3.82], "Hf18": [8.88, 4.47, 9.47], "Hf21": [1.95, 3.29, 3.26], "Hf22": [1.58, 6.33, 2.38], "Hf24": [7.51, 3.97, 2.02], "Hf29": [3.69, 2.58, 6.77], "Hf30": [4.45, 0.04, 9.45], "O37": [9.12, 5.21, 2.65], "O38": [3.09, 9.39, 5.04], "O39": [9.61, 5.38, 5.28], "O43": [3.87, 9.16, 9.44], "O45": [1.58, 3.6, 9.16], "O47": [5.05, 1.29, 5.65], "O48": [5.1, 4.08, 7.08], "O49": [7.98, 9.26, 1.29], "O50": [5.76, 8.48, 2.44], "O51": [0.61, 3.47, 5.11], "O52": [7.58, 2.53, 9.05], "O54": [2.63, 5.22, 4.14], "O57": [8.92, 3.67, 0.59], "O58": [6.6, 10.93, 8.48], "O66": [4.32, 10.31, 7.37], "O67": [7.56, 3.88, 4.22], "O68": [8.58, 6.4, 0.08], "O69": [6.23, 5.62, 1.97], "O70": [6.17, 10.86, 0.36], "O76": [0.18, 5.41, 3.58], "O78": [3.29, 5.47, 10.35], "O80": [-0.5, 5.25, -0.74], "O82": [2.76, 4.44, 6.6], "O84": [2.18, 4.48, 1.68], "O85": [6.89, 5.11, 8.86], "O86": [4.55, 1.92, 8.5], "O89": [2.71, 2.13, 4.96], "O91": [2.53, 7.01, 6.18], "O94": [1.16, 6.78, 0.43], "O97": [7.44, 2.71, 6.37], "O102": [0.02, 2.82, 2.68], "O103": [7.45, 8.5, 9.46], "O104": [2.87, 0.89, 10.28], "O105": [7.9, 7.39, 3.07], "C109": [5.85, 3.51, 0.52]}}, {"charge": "−4", "unpaired_electrons": 0, "carriers": "on or beside the defect", "lowest_of_the_charges_tried_at_fermi_levels": "above 3.70 eV", "formation_energy_in_r2scan_ev": 15.47, "correction_included_in_hse06_ev": 0.51, "bonds_of_the_added_C": "Hf at 2.01, Hf at 2.09, Hf at 2.13 Å", "unpaired_electrons_tried_in_either_method": [0], "starts": {"HSE06": 1, "r²SCAN": 23}, "largest_force_ev_per_angstrom": 0.017, "relaxed_positions_of_atoms_that_moved_over_0.15_angstrom": {"Hf1": [10.06, 7.1, 6.84], "Hf2": [10.49, 7.31, -0.16], "Hf3": [4.41, 4.82, 1.52], "Hf5": [4.24, 5.85, 5.86], "Hf6": [0.85, 1.73, 9.27], "Hf7": [3.4, 7.55, 10.61], "Hf9": [4.21, 1.48, 3.78], "Hf10": [7.32, 4.46, 6.44], "Hf11": [7.83, 10.51, 10.08], "Hf12": [1.43, 5.43, 9.31], "Hf13": [7.86, 1.77, 4.54], "Hf14": [5.83, 3.4, 9.44], "Hf15": [8.79, 9.57, 5.01], "Hf16": [10.06, 3.87, 4.05], "Hf18": [8.88, 4.52, 9.46], "Hf19": [6.57, 10.47, 2.45], "Hf21": [1.92, 3.38, 3.34], "Hf22": [1.53, 6.42, 2.27], "Hf24": [7.56, 4.09, 2.11], "Hf26": [6.65, 7.34, 4.04], "Hf28": [1.8, 0.17, 1.13], "Hf29": [3.67, 2.66, 6.81], "Hf30": [4.39, 0.09, 9.46], "Hf32": [7.13, 7.56, 0.9], "Hf33": [6.14, 10.57, 6.64], "Hf36": [8.89, 1.87, 7.72], "O37": [9.18, 5.24, 2.81], "O38": [3.13, 9.42, 5.06], "O39": [9.94, 5.46, 5.35], "O41": [7.9, 0.23, 6.03], "O43": [3.96, 9.14, 9.47], "O45": [1.57, 3.53, 9.24], "O46": [4.74, 7.07, 7.46], "O47": [4.95, 1.26, 5.7], "O48": [5.23, 4.06, 6.53], "O49": [7.91, 9.49, 1.25], "O50": [5.76, 8.49, 2.25], "O52": [7.58, 2.55, 9.2], "O53": [6.72, 9.45, 4.46], "O54": [2.8, 5.12, 4.39], "O56": [6.77, 8.74, 7.01], "O57": [9.0, 3.8, 0.65], "O58": [6.54, 11.09, 8.52], "O59": [4.13, 3.35, 3.01], "O60": [8.39, 6.49, 7.73], "O61": [6.24, 1.41, 3.31], "O63": [4.65, 7.28, 4.37], "O64": [10.85, 7.53, 1.83], "O66": [4.3, 10.34, 7.42], "O67": [7.66, 3.85, 4.43], "O68": [8.61, 6.42, -0.02], "O69": [6.33, 5.85, 2.4], "O70": [6.09, 10.99, 0.37], "O73": [8.59, 7.56, 5.14], "O74": [9.06, 3.94, 7.51], "O76": [0.39, 5.38, 3.63], "O78": [3.36, 5.4, 10.38], "O80": [-0.45, 5.22, -0.78], "O82": [2.8, 4.53, 6.88], "O83": [10.11, 2.59, 9.44], "O85": [6.74, 5.02, 8.62], "O86": [4.49, 2.11, 8.61], "O89": [2.67, 2.17, 5.02], "O91": [2.53, 7.08, 6.14], "O93": [10.02, 9.29, -0.07], "O94": [1.29, 6.8, 0.29], "O95": [5.4, 7.05, 10.39], "O97": [7.33, 2.45, 6.48], "O100": [2.4, 7.27, 8.87], "O101": [10.03, 9.22, 6.56], "O102": [-0.02, 2.84, 2.82], "O103": [7.26, 8.58, 9.7], "O104": [2.75, 0.86, 10.25], "O105": [8.23, 7.61, 2.72], "O107": [0.55, -0.36, 9.91], "O108": [6.41, 6.05, 5.57], "C109": [5.98, 3.66, 0.75]}}]}